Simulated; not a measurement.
{"formula": "Ba5V5O14", "space_group": "C2/m", "property": "effective masses", "method": {"name": "r²SCAN+U without spin–orbit coupling or phonons, as the bare bands' conductivity masses, averaged over each edge's carriers at 300 K", "program": "The DFT code and BoltzTraP2 26.3.1", "known_error": "We have no test on magnets or on bands as narrow as its electrons', whose masses depend strongly on the functional and the U, and whose real carriers often hop as small polarons."}, "notes": ["A carrier's mass is the harmonic mean over directions.", "The distance to the next band is the least at one k-point, among the states within 0.1 eV of the edge.", "A density-of-states mass is that of one band with both spins which would hold as many carriers.", "The moments are held in their order, which a real crystal may have lost at 300 K. Another order, even of nearly the same energy, can halve or double a heavy mass.", "These masses can depend strongly on the U, and with the same U two codes differed by a quarter in one of our tests. Real carriers in such a crystal may hop as small polarons, which are left out.", "Coordinates of k are in the reciprocal axes of the conventional cell.", "The remaining notes are on the crystal's structure and ground state.", "In our tests on oxides, the gap in r²SCAN with a U missed measured ones by 0.5 eV on average, and was about as often too wide as too narrow.", "r²SCAN+U can choose the wrong magnetic order, or give one to a crystal that really has none.", "With a U, an order of the d orbitals can distort a crystal far more than it really does."], "caution": "Some of these results are doubtful; see the notes after them.", "structure": {"cell": {"a": 10.06, "b": 5.773, "c": 12.056, "beta": 90.17}, "sites": [["Ba", "2a", 0, 0, 0], ["Ba", "4i", 0.3331, 0, 0.5701], ["Ba", "4i", 0.3337, 0, 0.2395], ["V", "2c", 0, 0, 0.5], ["V", "4i", 0.0019, 0, 0.2873], ["V", "4i", 0.3324, 0, 0.8689], ["O", "4i", 0.1545, 0, 0.3963], ["O", "4i", 0.1696, 0, 0.816], ["O", "4i", 0.3332, 0, 0.009], ["O", "8j", 0.0761, 0.2268, 0.6016], ["O", "8j", 0.0861, 0.2554, 0.1839]], "relaxed_in": "r²SCAN+U (U = 1 eV on V)", "starting_structure": "a calculated one from the Materials Project"}, "values": {"electron_mass_mₑ": 7.3, "electron_masses_by_direction_mₑ": {"at 4° from a": 6.2, "along b": 7.4, "at 4° from the normal to the ab plane": 8.9}, "electron_density_of_states_mass_mₑ": 8.3, "effective_density_of_conduction_states_at_300_K_per_cm3": 6e+20, "conduction_bottom_at": "near k = (1, 0.24, 0)", "distance_to_the_next_conduction_band_of_its_spin_eV": 0.0, "distance_to_the_conduction_bottom_of_the_other_spin_eV": 0.47, "hole_mass_mₑ": 2.6, "hole_masses_by_direction_mₑ": {"along a": 1.4, "along b": 2.3, "along c": 40}, "hole_density_of_states_mass_mₑ": 1.8, "effective_density_of_valence_states_at_300_K_per_cm3": 5.9e+19, "valence_top_at": "zone-boundary point k = (1, 0, −0.5)", "distance_to_the_next_valence_band_of_its_spin_eV": 0.13, "distance_to_the_valence_top_of_the_other_spin_eV": 2.21}, "ground_state": {"method": "r²SCAN+U", "program": "dft", "energy_above_hull_meV_per_atom": 3, "magnetic_order": "ferromagnetic", "kind_of_order_is_decided_in_this_method": false}, "notes_on_the_results": {"notes": ["HSE06 puts the conduction bottom near k = (0.93, 0.28, 0.25), so the electrons' masses may differ from these.", "HSE06 puts the valence top at zone-boundary point k = (1, 0, 0), so the holes' masses may differ from these.", "The gap of these bands, 0.37 eV, is well under HSE06's, 1.09, but HSE06 can overstate the gaps of such compounds, so either may be the nearer.", "The real crystal may be a metal, without these band edges.", "The remaining notes are on the crystal's structure and ground state.", "The crystal's structure is within 0.1 Å of space group P-3m1.", "The crystal's relaxation began in space group P-3m1 with 24 atoms in the primitive cell, and didn't keep that symmetry.", "The lowest calculated mixture of competing phases rests on the fitted energy of V, with which that metal's compounds are usually off by 0.1 eV for each of its atoms, and seldom by over 0.3. Alloys and other metal-rich compounds of V are left out in r²SCAN+U, and one of them might lower the mixture.", "The magnetic order is undecided, since the lowest states are too close to rank with confidence."]}, "run_times": {"this_property": ["r²SCAN+U single point with band energies, 6 runs (24 atoms, 120 k-points, spin-polarised): from 46 s (bands at 43 k-points) to 5.6 min (bands at 320 k-points) on 16 vCPUs, summing to 16 min.", "BoltzTraP2, band interpolation and Boltzmann transport (24 atoms, 10 bands, 440 irreducible k-points): 10 s on 4 vCPUs (AMD EPYC).", "Together these used 4.2 vCPU-hours."]}}